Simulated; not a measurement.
{"formula": "Ti2RhIr", "space_group": "Fm-3m", "property": "orbital make-up of the electronic states", "method": {"name": "r²SCAN, with Löwdin's projections of the states", "program": "our DFT code", "known_error": "In our tests on 61 crystals, our DFT code and VASP agreed within 0.05 eV on a centre and 1 point on a share nine times in ten, but another choice of orbitals often changes a share by 10 to 60% of itself, and typically moves a centre by 0.1 eV, or by 0.3 for an early metal's d and 0.7 for a metal's p."}, "notes": ["Our DFT code projects the states on free atoms' orbitals, made orthogonal by Löwdin's method, and our own script averages over energy, so counts and shares are approximate.", "A shell's centre is the mean energy of the middle 80% of its filled states, over all its element's atoms, and its marks are the means around their 10% and 90% points. Its count includes its share of the bonds, so a formally empty shell has one too.", "Energies are from the Fermi level, and states are counted down to −12 eV, or −17 for Ti 3d. A shell may have gaps between its marks, so its centre is a mean and needn't be a level. Weight in a distant band can pull a mark far out, and the centre too.", "Densities of states are of both spins, and are converged to about 5%, except beside narrow peaks and in dips. Those at the Fermi level are averaged over about 0.1 eV, so beside a steep edge they take in its tail.", "The rest of the states lies in shells that aren't named, such as most elements' outer s, or in no orbital, as between the atoms. Most metals' empty p shells aren't projected on, so their neighbours' counts and shares take in part of that weight.", "These states are calculated without spin–orbit coupling, which would split Ir 5d.", "The remaining notes are on the crystal's structure and ground state.", "The magnetic orders were compared without spin–orbit coupling, which is strong on Rh, and can change which is lowest."], "caution": "The crystal's structure or ground state is in some doubt; see the notes after the results.", "values": {"filled_shells": {"Ti 3d": {"electrons_per_atom": 2.8, "centre_eV": -3.07, "lower_mark_eV": -5.4, "upper_mark_eV": -0.3}, "Rh 4d": {"electrons_per_atom": 8.3, "centre_eV": -3.54, "lower_mark_eV": -5.3, "upper_mark_eV": -1.5}, "Ir 5d": {"electrons_per_atom": 8.0, "centre_eV": -4.05, "lower_mark_eV": -5.4, "upper_mark_eV": -2.3}}, "states_at_the_fermi_level_per_eV_per_atom": 0.9, "mean_states_per_eV_per_atom_in_ranges_from_the_fermi_level": {"−1.5 to 0 eV": 0.44, "−0.3 to 0 eV": 0.98, "0 to 0.3 eV": 1.4, "0 to 1.5 eV": 1.77}, "shares_at_the_fermi_level_percent": {"Ti 3d": 55, "Rh 4d": 21, "Ir 5d": 11, "the rest": 12}, "states_at_the_fermi_level_per_eV_per_atom_of_its_element": {"Ti 3d": 0.99, "Rh 4d": 0.77, "Ir 5d": 0.4}}, "structure": {"cell": {"a": 6.194}, "sites": [["Ti", "8c", 0.25, 0.25, 0.25], ["Rh", "4a", 0, 0, 0], ["Ir", "4b", 0.5, 0.5, 0.5]], "relaxed_in": "r²SCAN", "starting_structure": "a calculated one from the Materials Project"}, "ground_state": {"method": "r²SCAN", "program": "our DFT code", "energy_above_hull_meV_per_atom": 52, "magnetic_order": "antiferromagnetic", "kind_of_order_is_decided_in_this_method": false}, "notes_on_the_results": {"notes": ["Within 1.5 eV of the Fermi level the density of states, per eV and atom and averaged over about 0.1 eV, is highest (2.42) at +1.10 eV. It stays above half of that from +0.12 to +1.38 eV. Within 1.5 eV of the Fermi level it is lowest (0.16) at −0.75 eV.", "The remaining notes are on the crystal's structure and ground state.", "The crystal lies 52 meV per atom above another structure of this formula, one built by analogy with a form of Hf₂RhIr, in space group Cmcm.", "The magnetic order is undecided, since the lowest states are too close to rank with confidence. DFT often gives a metal weak moments that the real one lacks, so this one's may not be real."]}, "run_times": {"this_property": ["Our DFT code, r²SCAN single point with density of states (8 atoms, 10×10×10 k-mesh, 18×18×18 k-mesh for the density of states, spin-polarised): 61 s on 16 vCPUs (Intel Xeon)."]}}